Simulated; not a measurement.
{"step": "AlI* + H* → Al* + HI*", "face": "θ-CuAl₂(101)", "about": "Part of a network of reactions for the thermal atomic layer deposition of CuAl2 on itself. The slab was cut from the crystal at rev-vdW-DF2's lattice (a = 6.044, c = 4.870 Å), and is 6.3 Å thick, with its lowest 42% of atoms held and Al and Cu outermost. In rev-vdW-DF2 its surface energy is 20% above that of the lowest face that was tried, (001), at chemical potentials midway between those of the film's equilibria with its two neighbouring solids. By rev-vdW-DF2's static energies this ending would take up more Al even at the film's Al-poor limit, so a lone fragment here binds to a face that would probably be partly covered. The film is taken to be this form of the crystal, though it may grow in another, or be amorphous.", "method": "Plane-wave PAW DFT in our DFT code. rev-vdW-DF2 made the structures and vibrations, from starts that learned potentials proposed, and r²SCAN+rVV10, optB88-vdW and RPBE are single points on those structures. optB88-vdW is close kin to rev-vdW-DF2, so their agreement shows little, and RPBE has no dispersion, so it binds large fragments too weakly. A star marks what is adsorbed. Each fragment is alone in its cell on a clean face, where a film that grows is crowded and rough. Energies are electronic, with no zero-point energy unless they say so. The slab is Al48Cu24, with its lowest 30 atoms held, in a cell of 1.41 nm² by 22.5 Å, with a dipole correction. Its k-mesh is 2×2 shifted for structures and 3×3 shifted for energies, which are extrapolated from a Gaussian smearing of 0.2 eV. Each energy had a search for lower electronic states. rev-vdW-DF2's also tested for a magnet, and the other methods have spin only where it found one. Wavenumbers are with the slab held still, so by the reduced mass the stretch of a bond to one of its atoms is too low, by up to about half where that atom is much the lighter. Reactants and products are each at their lowest found, and apart, from runs that aren't among those timed here. Atoms count as bonded within 1.22 times the sum of their covalent radii plus 0.1 Å, and hollows of different stacking aren't told apart.", "search": "The learned potential PET-MAD began 36 scans and 80 guesses with the bonds half made, and refined the lowest. Another learned potential climbed from 32 copies of the lowest tops. DFT tried 1 of the lowest paths, and a lower one may exist. Moves between sites and conformers are taken to be faster than the step. One calculator jumped between all these structures, which is the likely cause of any warning on its trajectory's energy.", "known_errors": ["Against 15 barriers of small molecules on Ru, Rh, Ir and NiAl, derived from measurements (three are those of functionals that match molecular beams, one of them RPBE), the mean absolute error was 0.41 eV (46% of the mean size) in rev-vdW-DF2, 0.50 (55%) in r²SCAN+rVV10, 0.35 (39%) in optB88-vdW and 0.16 (18%) in RPBE. On average rev-vdW-DF2 put the 7 from the gas 0.56 eV (77%) too low, the 5 splittings on the surface 0.29 eV (31%) too low and the 3 recombinations 0.28 eV (22%) too high. In rev-vdW-DF2, 29 differences between them of over 0.2 eV (0.87 on average) were 58% off, and 86% had the right sign. So rev-vdW-DF2 missed our pass mark (0.2 eV and 25%, with differences under 50% off and 85% right in sign). RPBE met it. Trends between faces are barely tested. No measured case had a halogen, a precursor or a large ligand, or was on Mo or a silicide.", "In all 26 whole reactions that were checked against tabulated enthalpies (of metal halides, carbonyls and RuO₄), all four methods put the way from the gaseous precursor to the film too far uphill, by a mean 1.6 to 1.9 eV a molecule (47% to 57% of the mean size). Their spread doesn't show this error, and how it's shared among the steps is unknown.", "A random 162 steps were searched again on PET-MAD alone, about three times as hard and from another seed. In rev-vdW-DF2 its top was over 0.1 eV lower (about 14% of a typical barrier) in 24, and that much higher in 11. Only 10 of the lower ones were converged saddles that lead to the products, and those were at most 0.5 eV lower.", "As a test of the program alone, VASP made r²SCAN+rVV10 single points on the same structures for 1099 steps of smaller fragments without spin. Its barriers differed from our DFT code's by a mean 0.004 eV (0.6% of their mean size), and by at most 0.03."], "outcome": "On the lowest proposed path DFT couldn't converge this step's saddle, so the barrier is only an estimate, which may be too high or too low. The top is no stationary point: DFT relaxed it with its reacting coordinates held where PET-MAD's path was highest, and with springs on any other bond within the adsorbate that was about to part. Its distances from the slab were held too, as a first relaxation slid away from that point or was otherwise unsound. ", "reaction_energy_eV": {"rev-vdW-DF2": 1.48, "r²SCAN+rVV10": 1.71, "optB88-vdW": 1.51, "RPBE": 1.62, "range": "0.23 eV, 15% of their mean size (0.23 eV without RPBE)", "signs": "agree"}, "in_rev-vdW-DF2": {"apart": {"AlI*": "Al to 5 Al and 1 Cu", "H*": "H to 1 Al and 1 Cu", "Al*": "Al to 5 Al and 1 Cu", "HI*": "no bond to the slab"}, "at_the_top": {"bonds_to_the_slab_Å": {"Al1–Al(s)": [2.58, 2.66, 2.81, 2.83, 2.96], "Al1–Cu(s)": [2.6], "H3–Cu(s)": [1.75], "H3–Al(s)": [1.97]}, "own_bonds_Å": {"I2–H3": 2.05}, "bader_charge_e": -0.45, "bader_charges_e": {"Al1": 0.22, "I2": -0.34, "H3": -0.33}, "work_function_eV": {"clean": 4.6, "with_it": 5.09}, "d_band_centre_of_the_bonded_atoms_when_clean_eV": -3.3, "largest_move_of_a_slab_atom_Å": 0.19, "wavenumbers_cm-1": "269i 14i 34 83 155 210 253 389 692"}}, "run_times": ["a search for a fragment's poses with the learned potential PET-MAD (74 atoms): 116 s on 16 vCPUs (Intel Xeon).", "a search for a step's saddles with the learned potential PET-MAD (75 atoms): 1,763 s on 16 vCPUs (Intel Xeon).", "rev-vdW-DF2 search for a saddle and its ends in our DFT code, with the learned potential PET-MAD choosing the steps, 2 runs (75 atoms): 378 to 4,371 s each on 16 vCPUs (Intel Xeon).", "rev-vdW-DF2 relaxation of a slab in our DFT code (72 atoms): 53 s on 16 vCPUs (Intel Xeon).", "rev-vdW-DF2 single point on a slab in our DFT code, with a search for lower electronic states, 3 runs (72 to 75 atoms): 18 to 495 s each on 16 vCPUs (AMD EPYC, Intel Xeon).", "r²SCAN+rVV10 single point on a slab in our DFT code, with a search for lower electronic states, 2 runs (72 to 75 atoms): 145 to 152 s each on 16 vCPUs (AMD EPYC, Intel Xeon).", "optB88-vdW single point on a slab in our DFT code, with a search for lower electronic states, 2 runs (72 to 75 atoms): 28 to 50 s each on 16 vCPUs (AMD EPYC).", "RPBE single point on a slab in our DFT code, with a search for lower electronic states, 2 runs (72 to 75 atoms): 21 to 71 s each on 16 vCPUs (AMD EPYC, Intel Xeon).", "searches for saddles and their ends with a learned potential, and not DFT (75 atoms): 19 s on one shared H100.", "rev-vdW-DF2 relaxation of a held top in our DFT code, with the learned potential PET-MAD choosing the steps (75 atoms): 165 s on 16 vCPUs (Intel Xeon).", "rev-vdW-DF2 force constants of an adsorbate by finite differences in our DFT code (75 atoms): 219 s on 16 vCPUs (AMD EPYC)."]}